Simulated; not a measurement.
{"material": "amorphous SiO₂/largely crystalline HfO₂ with an oxide layer of Pm, at 3.6×10¹⁴ cations/cm²", "family": "thinner and thicker dipole layers between amorphous silica and largely crystalline hafnia", "design": {"dopant": "Pm", "codopant": null, "share": 50, "cations": 4}, "added_cations_1e14_per_cm2": {"Pm": 3.63}, "method": "Learned potentials made this structure. NEP89 quenched the two films, and PET-MAD relaxed them, and then, with every mass set to 25 u, melted the middle of the stack at 5000 K, held it at 3200 K for 4.5 ps, cooled it to 1400 K in 9 ps and then to 100 K, and relaxed it. r²SCAN in our DFT code at 500 eV (PAW, Γ point, dipole correction) then relaxed it for up to 12 steps, towards 0.12 eV/Å. Atoms tagged 0 stayed where the potentials put them, and those tagged 2 moved as one body. The undoped stacks' and crystalline oxides' values were calculated beforehand in our DFT code, with the same PAW files. A threshold shift is the vacuum step of a blank, which is the same stack with a layer of HfO₂, less this stack's. The learned potential is poor for open 4f shells, so it melted La in place of Pm, and only the DFT relaxation tells the two apart. There Pm is trivalent, with its 4f electrons held in the core, so their levels are left out of the gap. The blank's layer has as many cations as this one. What HSE06 adds to the blank is taken from a blank with eight. No cell was tested for whether bonds still join the silica to the hafnia.", "check_against_measurements": "At this dose the method failed its check. With La, Al and Y, mean shifts from the blank were 0.165 V off, where predicting no shift gives 0.166, though the three came out in the measured order. From the stack with no layer, which wasn't the check's zero, they were 0.05 V off. The measured values were interpolated or scaled from other doses, and the other elements and quantities are unchecked at this one. No measured shift was compared for Pm.", "limits": "There is no silicon channel, gate metal or fixed charge, and the layer was put at the interface by hand. The potentials have no explicit long-range electrostatics. PET-MAD's energies favour large dipoles more than r²SCAN's do, so it probably exaggerates differences between layers. The slab's free faces can set its gap. The melt's height is fixed by an assumed volume for each oxide, which the added thickness mostly repeats.", "note": "This is one small glass. Its step scatters from glass to glass by 0.6 to 1.2 V, depending on the layer, so only the mean of many is a prediction. A state's shares are as our DFT code divides it among the atoms, and another division would give other shares.", "caution": "Some of these results are doubtful; see the notes after them.", "zero_of_the_shifts": "The blank only adds HfO₂ to HfO₂, which should shift nothing, yet its vacuum step lies 0.21 ± 0.05 V from that of the stack with no layer, for an unknown cause. So the zero of these shifts is unsure by about that much, and those from the blank were mostly more negative than the measured ones.", "threshold_shift_of_all_cells_V": {"mean": -0.421, "standard_error": 0.082, "cells": 128, "mean_from_the_stack_with_no_layer": -0.207}, "r2SCAN": {"vacuum_step_hafnia_less_silica_eV": -0.736, "slab_gap_eV": 4.316, "highest_filled_state_shares": {"Si": 0.0, "O": 0.93, "Hf": 0.02, "Pm": 0.04}, "lowest_empty_state_shares": {"Si": 0.09, "O": 0.59, "Hf": 0.17, "Pm": 0.15}, "threshold_shift_V": -1.223, "largest_force_left_eV_per_angstrom": 0.052, "dopants": {"Pm": {"effective_coordination_number": 4.47, "oxygen_bond_angstrom": 2.303, "share_of_its_oxygens_on_Si": 0.28, "share_of_its_oxygens_on_Hf": 0.72}}, "Si_O_Si_bridges": 44, "oxygens_on_one_Si": 8, "O_O_bonds": 0}, "structure_from_the_learned_potentials": {"cell_angstrom": [10.5, 10.5, 28.0], "elements": "Si Si Si O Si O Si O O O O Si Si Si Si O O Si O Si Si O O Si O Si O O Si O O Si O Si O Si Si O Si Si Si O O O O O O O O Si O O O O Si O O O O O O O O O O O O O O O O O O Hf Hf O O O O O O O O O Hf O O O O O O O O Hf O O O Hf O Hf O O Hf O Hf Hf Hf O O O Hf O O Hf Hf O O Hf O O Hf Hf O O O Hf Hf O O Hf Hf O Hf O O O O Hf Hf O O Hf O O O Pm O O O Pm O Pm Pm O", "tags": "1011110001110111010111011010011010000100011100000101010010010000010101112111121121112221222121112212112211222222221122221121211112112121121212211111111111", "positions_angstrom": [[2.943, 7.259, 11.243], [4.583, 10.281, 6.257], [5.623, 6.263, 11.214], [2.99, 3.703, 10.788], [9.326, 6.159, 15.155], [8.377, 3.843, 10.202], [7.96, 3.932, 8.643], [3.571, 0.845, 5.499], [2.392, 4.998, 7.761], [2.137, 3.821, 13.232], [6.04, 6.948, 9.819], [7.307, 5.079, 13.339], [2.43, 1.911, 6.016], [5.956, 2.396, 13.292], [4.576, 3.279, 10.582], [2.916, 0.647, 9.965], [4.439, 0.126, 7.86], [1.894, 4.462, 11.81], [9.932, 1.533, 7.515], [9.33, 4.77, 11.132], [9.616, 10.078, 10.902], [4.448, 7.191, 11.918], [4.771, 2.489, 9.038], [2.161, 0.005, 11.278], [5.306, 4.737, 10.785], [3.667, 1.329, 8.662], [3.201, 6.692, 9.756], [2.744, 3.464, 5.588], [8.448, 7.494, 6.814], [4.325, 7.09, 16.793], [5.321, 2.369, 11.729], [3.612, 7.319, 6.544], [0.045, 5.162, 15.104], [7.721, 10.218, 6.075], [0.664, 5.128, 5.895], [2.115, 6.365, 8.592], [6.062, 6.389, 8.283], [0.553, 0.229, 11.339], [2.249, 4.91, 6.136], [8.604, 1.15, 8.369], [9.87, 1.815, 5.912], [2.047, 6.117, 11.946], [10.152, 8.673, 10.291], [9.072, 6.286, 10.542], [9.361, 3.34, 5.574], [0.924, 1.578, 5.447], [7.606, 2.42, 8.184], [9.434, 7.773, 8.092], [8.337, 8.736, 5.773], [9.895, 7.288, 9.552], [4.711, 6.505, 7.422], [4.907, 1.598, 14.221], [7.852, 10.403, 7.688], [0.17, 1.945, 15.099], [9.651, 4.77, 6.318], [9.295, 4.494, 7.89], [0.71, 6.399, 9.31], [6.132, 10.405, 5.73], [3.072, 6.178, 5.488], [8.672, 4.619, 12.615], [4.128, 8.732, 5.958], [7.008, 7.414, 7.508], [8.808, 6.131, 5.983], [6.715, 4.896, 8.272], [2.352, 7.602, 7.554], [9.365, 7.517, 14.262], [8.712, 0.802, 5.332], [2.526, 8.835, 11.376], [2.51, 1.845, 7.643], [8.97, 0.658, 9.866], [6.74, 6.328, 12.423], [0.369, 4.286, 11.208], [8.649, 1.712, 22.595], [3.046, 6.959, 18.418], [5.539, 8.73, 17.001], [7.359, 2.573, 16.469], [2.017, 1.779, 18.852], [8.619, 3.462, 20.64], [4.515, 5.207, 18.888], [8.793, 10.213, 14.749], [0.965, 8.698, 22.668], [4.605, 8.758, 18.891], [4.448, 0.029, 16.844], [4.589, 3.204, 16.943], [4.774, 5.2, 21.124], [8.653, 8.704, 22.604], [8.616, 10.451, 20.648], [7.775, 5.576, 14.836], [5.894, 3.453, 20.828], [3.404, 1.704, 22.606], [8.622, 6.962, 20.639], [6.935, 10.218, 17.362], [0.649, 6.956, 20.839], [3.233, 3.485, 18.509], [6.084, 4.054, 13.612], [7.323, 5.017, 18.411], [3.405, 8.695, 22.595], [7.363, 6.953, 22.221], [4.546, 1.649, 19.001], [10.029, 5.208, 21.126], [7.481, 1.906, 13.583], [9.84, 5.245, 18.962], [7.358, 3.457, 22.221], [3.37, 6.933, 20.646], [8.48, 6.812, 18.547], [0.59, 1.832, 17.37], [10.029, 8.703, 21.137], [3.364, 10.457, 20.65], [3.365, 3.444, 20.641], [3.403, 5.191, 22.601], [10.03, 1.705, 21.133], [0.962, 1.706, 22.663], [0.96, 5.206, 22.658], [7.361, 10.455, 22.229], [8.737, 1.627, 15.204], [1.656, 6.786, 16.887], [0.642, 3.455, 20.842], [2.114, 10.451, 22.238], [6.214, 8.701, 22.652], [0.643, 10.453, 20.855], [8.391, 3.36, 18.547], [5.794, 1.551, 17.376], [6.208, 5.204, 22.65], [1.874, 3.444, 16.815], [8.65, 5.212, 22.591], [0.608, 5.096, 17.179], [7.979, 8.861, 13.772], [6.919, 7.411, 17.51], [2.039, 8.786, 18.452], [2.113, 6.947, 22.231], [3.081, 0.0, 18.462], [1.861, 0.389, 16.756], [4.773, 1.705, 21.13], [9.345, 8.691, 18.874], [6.211, 1.71, 22.653], [9.8, 1.705, 19.066], [2.019, 5.139, 18.724], [4.781, 8.699, 21.128], [8.494, 0.056, 18.562], [5.888, 10.454, 20.844], [9.569, 0.475, 16.943], [2.113, 3.451, 22.229], [5.895, 6.95, 20.83], [6.21, 8.746, 14.787], [8.514, 9.656, 12.013], [0.807, 8.849, 16.226], [9.756, 3.432, 17.11], [2.496, 8.969, 14.774], [2.775, 0.627, 12.616], [4.144, 9.523, 13.708], [7.204, 1.74, 18.885], [2.463, 2.172, 14.595], [5.772, 5.239, 16.769], [9.416, 6.618, 16.739]]}, "structure_after_r2SCAN": {"cell_angstrom": [10.5, 10.5, 28.0], "elements": "Si Si Si O Si O Si O O O O Si Si Si Si O O Si O Si Si O O Si O Si O O Si O O Si O Si O Si Si O Si Si Si O O O O O O O O Si O O O O Si O O O O O O O O O O O O O O O O O O Hf Hf O O O O O O O O O Hf O O O O O O O O Hf O O O Hf O Hf O O Hf O Hf Hf Hf O O O Hf O O Hf Hf O O Hf O O Hf Hf O O O Hf Hf O O Hf Hf O Hf O O O O Hf Hf O O Hf O O O Pm O O O Pm O Pm Pm O", "tags": "1011110001110111010111011010011010000100011100000101010010010000010101112111121121112221222121112212112211222222221122221121211112112121121212211111111111", "positions_angstrom": [[2.94, 7.276, 11.246], [4.583, 10.281, 6.257], [5.606, 6.257, 11.193], [2.971, 3.743, 10.697], [9.393, 6.145, 14.833], [8.401, 3.856, 10.186], [7.96, 3.932, 8.643], [3.571, 0.845, 5.499], [2.392, 4.998, 7.761], [2.32, 3.865, 13.173], [6.033, 6.96, 9.81], [7.318, 5.034, 13.267], [2.43, 1.911, 6.016], [6.032, 2.332, 13.164], [4.548, 3.295, 10.545], [2.905, 0.656, 9.949], [4.439, 0.126, 7.86], [1.924, 4.486, 11.784], [9.932, 1.533, 7.515], [9.368, 4.774, 11.111], [9.686, 10.058, 10.813], [4.449, 7.189, 11.909], [4.771, 2.489, 9.038], [2.184, 0.01, 11.273], [5.299, 4.736, 10.76], [3.667, 1.329, 8.662], [3.192, 6.712, 9.752], [2.744, 3.464, 5.588], [8.448, 7.494, 6.814], [4.438, 6.984, 16.396], [5.273, 2.357, 11.674], [3.612, 7.319, 6.544], [0.071, 5.105, 14.752], [7.721, 10.218, 6.075], [0.664, 5.128, 5.895], [2.115, 6.365, 8.592], [6.062, 6.389, 8.283], [0.576, 0.219, 11.369], [2.249, 4.91, 6.136], [8.604, 1.15, 8.369], [9.87, 1.815, 5.912], [2.02, 6.143, 11.912], [10.313, 8.687, 10.202], [9.109, 6.309, 10.554], [9.361, 3.34, 5.574], [0.924, 1.578, 5.447], [7.606, 2.42, 8.184], [9.434, 7.773, 8.092], [8.337, 8.736, 5.773], [9.932, 7.287, 9.54], [4.711, 6.505, 7.422], [5.064, 1.509, 14.166], [7.852, 10.403, 7.688], [0.342, 1.848, 14.699], [9.651, 4.77, 6.318], [9.295, 4.494, 7.89], [0.695, 6.343, 9.261], [6.132, 10.405, 5.73], [3.072, 6.178, 5.488], [8.689, 4.584, 12.573], [4.128, 8.732, 5.958], [7.008, 7.414, 7.508], [8.808, 6.131, 5.983], [6.715, 4.896, 8.272], [2.352, 7.602, 7.554], [9.359, 7.401, 13.824], [8.712, 0.802, 5.332], [2.585, 8.864, 11.352], [2.51, 1.845, 7.643], [9.058, 0.687, 9.83], [6.742, 6.289, 12.374], [0.394, 4.27, 11.212], [8.753, 1.651, 22.154], [3.151, 6.888, 17.999], [5.651, 8.631, 16.606], [7.518, 2.473, 16.048], [2.128, 1.709, 18.456], [8.723, 3.402, 20.2], [4.639, 5.137, 18.471], [8.854, 10.101, 14.401], [1.069, 8.637, 22.228], [4.691, 8.699, 18.473], [4.532, -0.091, 16.366], [4.706, 3.173, 16.509], [4.878, 5.139, 20.684], [8.757, 8.643, 22.164], [8.72, 10.39, 20.208], [7.798, 5.562, 14.744], [5.998, 3.392, 20.388], [3.508, 1.643, 22.166], [8.726, 6.901, 20.199], [7.026, 10.13, 16.939], [0.753, 6.895, 20.399], [3.358, 3.411, 18.086], [6.132, 3.98, 13.559], [7.467, 4.949, 17.969], [3.509, 8.634, 22.154], [7.467, 6.892, 21.78], [4.664, 1.561, 18.52], [10.133, 5.147, 20.686], [7.566, 1.83, 13.248], [9.966, 5.203, 18.515], [7.462, 3.397, 21.78], [3.474, 6.872, 20.206], [8.6, 6.755, 18.129], [0.704, 1.754, 16.988], [10.133, 8.642, 20.697], [3.468, 10.396, 20.21], [3.469, 3.383, 20.2], [3.507, 5.13, 22.16], [10.134, 1.644, 20.692], [1.066, 1.645, 22.223], [1.064, 5.145, 22.218], [7.465, 10.394, 21.788], [8.917, 1.536, 14.813], [1.752, 6.721, 16.516], [0.746, 3.394, 20.402], [2.218, 10.39, 21.798], [6.318, 8.64, 22.212], [0.747, 10.392, 20.414], [8.478, 3.263, 18.098], [5.886, 1.47, 16.853], [6.312, 5.143, 22.21], [1.991, 3.364, 16.425], [8.754, 5.151, 22.151], [0.725, 5.032, 16.78], [7.97, 8.762, 13.476], [7.03, 7.326, 17.099], [2.134, 8.734, 18.022], [2.217, 6.886, 21.791], [3.204, -0.066, 18.03], [1.988, 0.337, 16.333], [4.877, 1.644, 20.69], [9.461, 8.641, 18.455], [6.315, 1.65, 22.213], [9.889, 1.632, 18.637], [2.145, 5.054, 18.314], [4.885, 8.638, 20.688], [8.58, -0.013, 18.131], [5.992, 10.393, 20.404], [9.71, 0.37, 16.537], [2.217, 3.39, 21.789], [5.999, 6.889, 20.39], [6.19, 8.694, 14.461], [8.465, 9.56, 11.739], [0.904, 8.779, 15.961], [9.883, 3.343, 16.694], [2.465, 8.724, 14.468], [2.85, 0.638, 12.584], [4.148, 9.499, 13.61], [7.28, 1.67, 18.419], [2.632, 2.15, 14.413], [5.858, 5.197, 16.463], [9.601, 6.733, 16.351]]}, "notes_on_the_results": {"known_limit": "Where our DFT code holds a lanthanide's 4f shell in the core, it uses pslibrary's PAW files with an added f projector. That projector was set by agreement with VASP, so a repeat in VASP isn't wholly independent. "}, "run_times": ["melt and quench of 2 cells with the learned potential PET-MAD, 64 runs (154 atoms): 2,827 to 5,290 s each on 4 vCPUs (AMD EPYC).", "r²SCAN relaxation in our DFT code, 128 runs (154 atoms): 116 to 854 s each on 16 vCPUs (AMD EPYC, Intel Xeon).", "HSE06 single point in our DFT code, 4 runs (154 atoms): 492 to 603 s each on 16 vCPUs (AMD EPYC)."]}